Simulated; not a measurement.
{"formula": "Mn4O(PO4)2", "space_group": "P2_1/c", "property": "orbital make-up of the electronic states", "method": {"name": "r²SCAN+U (U = 1.7 eV on Mn), with Löwdin's projections of the states", "program": "our DFT code", "known_error": "In our tests on eleven compounds of Cr to Ni, VASP's U, which acts on other orbitals than our DFT code's, gave the d states 1 to 9 points more of the valence edge, in one made the lowest empty state another band's, and moved the d states' centre up by up to 0.4 eV and the anion's p down by up to 0.6 in the five where those were compared, while another choice of orbitals often changes a share by 10 to 60% of itself."}, "notes": ["Our DFT code projects the states on free atoms' orbitals, made orthogonal by Löwdin's method, and our own script averages over energy, so counts and shares are approximate.", "A shell's centre is the mean energy of the middle 80% of its filled states, over all its element's atoms, and its marks are the means around their 10% and 90% points. Its count includes its share of the bonds, so a formally empty shell has one too.", "What a shell has below the lowest energy that is counted, as in the 2s bands of N, O and F, is left out, so its count can be short.", "Energies are from the valence-band top, and states are counted down to −12 eV. A shell may have gaps between its marks, so its centre is a mean and needn't be a level. Weight in a distant band can pull a mark far out, and the centre too.", "The U lowers the filled states of the shell that it acts on and raises the empty ones, so these figures depend on its size.", "The shares of the highest filled and the lowest empty state are means over any states that are degenerate with them. Those within 0.3 eV can differ, since a flatter band nearby can outweigh that state.", "The remaining notes are on the crystal's structure and ground state.", "In our tests on oxides of divalent Mn or Ni, the gap in r²SCAN with a U was mostly too narrow, by up to 1.8 eV.", "r²SCAN+U can choose the wrong magnetic order, or give one to a crystal that really has none."], "caution": "Some of these results are doubtful; see the notes after them.", "structure": {"cell": {"a": 6.669, "b": 11.528, "c": 9.533, "beta": 103.39}, "sites": [["Mn", "4e", 0.029, 0.1311, 0.3203], ["Mn", "4e", 0.266, 0.1175, 0.7463], ["Mn", "4e", 0.3151, 0.6034, 0.4626], ["Mn", "4e", 0.4578, 0.6036, 0.118], ["P", "4e", 0.2063, 0.1732, 0.0741], ["P", "4e", 0.2594, 0.6301, 0.8111], ["O", "4e", 0.0075, 0.1111, 0.0819], ["O", "4e", 0.0404, 0.6694, 0.7419], ["O", "4e", 0.1752, 0.2023, 0.5152], ["O", "4e", 0.2556, 0.5587, 0.2328], ["O", "4e", 0.2688, 0.5089, 0.8868], ["O", "4e", 0.3202, 0.1929, 0.235], ["O", "4e", 0.3359, 0.0984, 0.9926], ["O", "4e", 0.3586, 0.7127, 0.9368], ["O", "4e", 0.3904, 0.6241, 0.6978]], "relaxed_in": "r²SCAN+U (U = 1.7 eV on Mn)", "starting_structure": "a calculated one from the Materials Project"}, "values": {"filled_shells": {"Mn 3d": {"electrons_per_atom": 5.2, "centre_eV": -2.56, "lower_mark_eV": -5.1, "upper_mark_eV": -0.7}, "P 3p": {"electrons_per_atom": 1.0, "centre_eV": -6.77, "lower_mark_eV": -7.6, "upper_mark_eV": -3.8}, "O 2p": {"electrons_per_atom": 5.1, "centre_eV": -4.42, "lower_mark_eV": -7.6, "upper_mark_eV": -1.7}}, "shares_within_0.3_eV_of_the_valence_band_top_percent": {"Mn 3d": 52, "O 2p": 43, "P 3p": 1, "the rest": 4}, "shares_within_0.3_eV_of_the_conduction_band_bottom_percent": {"Mn 3d": 7, "O 2p": 4, "the rest": 89}, "shares_of_the_highest_filled_state_percent": {"Mn 3d": 50, "O 2p": 46, "the rest": 3}, "shares_of_the_lowest_empty_state_percent": {"Mn 3d": 6, "O 2p": 2, "the rest": 92}}, "ground_state": {"method": "r²SCAN+U", "program": "our DFT code", "energy_above_hull_meV_per_atom": 0, "magnetic_order": "antiferromagnetic"}, "notes_on_the_results": {"notes": ["The rest of the states lies in shells that aren't named, such as most elements' outer s, or in no orbital, as between the atoms. At the conduction-band bottom it is so large that the named shells are a poor description. Most metals' empty p shells aren't projected on, so their neighbours' counts and shares take in part of that weight."]}, "run_times": {"this_property": ["Our DFT code, r²SCAN+U single point with density of states (60 atoms, 36 k-points, 270-point k-mesh for the density of states, spin-polarised): 26 min on 16 vCPUs (Intel Xeon)."]}}